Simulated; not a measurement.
{"title": "I₂ breaking the Si–Si back bond of (*Si)₂SiI₂, on Si(111), with one H on each top Si atom (after 1 HI)", "sort": "cleavage of a back bond", "process": "chemical etching, by neutral molecules or atoms in a vacuum, with no ions, light or solvent", "equation": "(*Si)₂SiI₂ + I₂(g) → (*Si)SiI₃ + *SiI", "notation": "A star marks an atom that is bound to the rest of the solid, a dot a dangling bond, and (g) one molecule or atom in the gas.", "surface": "Si(111), with one H on each top Si atom. On the reacting Si atom, I took the place of H. The surface had already been through (*Si)₃SiI + HI(g) → (*Si)₂SiI₂ + *SiH. Each earlier step gave the lowest such product that a search found, whatever its barrier.", "molecules": ["I₂, iodine"], "series": [{"series": "A molecule breaks one of a surface atom's bonds (the proton's relay: none; the surface: Si(111), with one H on each top Si atom; the site: 1; the bond: to *Si (a back bond); the atom's end groups: I₂; the atom's bonds to the solid: 2; the earlier steps: 1 × HI)", "what_changes": "the etchant", "here": "I₂"}, {"series": "A molecule breaks one of a surface atom's bonds (the etchant: I₂; the proton's relay: none; the atom's end groups: I₂; the atom's bonds to the solid: 2; the earlier steps: 1 × HI; the kind of bond: one to the solid)", "what_changes": "the surface and its site, and where an atom has unlike bonds the one that breaks", "here": "Si(111), with one H on each top Si atom; site 1; (*Si)₂SiI₂; bond to *Si (a back bond)"}, {"series": "A molecule breaks one of a surface atom's bonds (the etchant: I₂; the proton's relay: none; the surface: Si(111), with one H on each top Si atom; the site: 1; the atom's end groups at first: I; the kind of bond: one to the solid; the earlier steps' gas: HI)", "what_changes": "the number of earlier steps on that atom", "here": "1, (*Si)₂SiI₂, bond to *Si (a back bond)"}, {"series": "A molecule breaks one of a surface atom's bonds (the etchant: X₂; the proton's relay: none; the surface: Si(111), with one H on each top Si atom; the site: 1; the bond: to *Si (a back bond); the atom's end groups: X₂; the atom's bonds to the solid: 2; the earlier steps: 1 × HX)", "what_changes": "the halogen X", "here": "I"}], "method": {"slab": "The slab was cut from the bulk crystal, with 3 bilayers and an H-capped back. The lowest bilayer and its H are held. For this record DFT relaxed all but the 27 held atoms of the slab's 74 (Si₅₄H₁₈I₂), in a periodic cell of 11.53 by 11.53 Å at 120° (1.15 nm²) that is 27.5 Å high. The cell's sides and the held atoms' places were set beforehand, with our DFT code, another plane-wave PAW code.", "dft": "Plane-wave PAW DFT in VASP 6.6.1, with a cutoff of 500 eV, a 2×2 mesh of k-points shifted from Γ by 0.5 and 0.5 of a step, Gaussian smearing of 0.01 eV and a dipole correction. Each gas is one molecule in a box, at the same cutoff. The PAW datasets are VASP's H_GW, I and Si, whose projectors are applied in real space on slabs. Structures were converged on r²SCAN+rVV10's own forces, to 0.03 eV/Å unless a doubt says otherwise, by our optimiser, in which a learned potential only chooses the next point. A few later relaxations took BFGS steps instead. Each energy is then a single point from a fresh start, with its total moment held at a whole number. Where a closed shell on a slab had orbitals that polarise easily, or a narrow gap, a start with opposed moments was tried too, and a triplet if that won, if the gap was narrow or, in r²SCAN+rVV10, if one atom had filled and empty levels close together. A molecule with a small gap was tried at other total moments. Other methods began from r²SCAN+rVV10's moments, and on a slab kept an open shell's total. The lowest state is given, and that search can miss a lower one. The values in HSE06-D3(BJ), rev-vdW-DF2 and RPBE are such single points on r²SCAN+rVV10's structures, and not those methods' own minima or saddles. RPBE has no dispersion term, so can put a state that dispersion binds, as it does a large adsorbed molecule, far too high. Short launches in RPBE start each run, seed its spins, and print the charges of r²SCAN+rVV10's orbitals, which they then hold still. Their energies and forces, of which VASP can warn, aren't used. HSE06's exact exchange is on VASP's coarser grid (PRECFOCK = Fast), which by an estimate puts about 1% of such cases off by 0.02 to 0.05 eV, or over 10% of a small value.", "search": "Paths were searched with the potential PET-MAD (PET-MAD-S 1.6, learned from r²SCAN without spin), with D3(BJ) added. From 2 choices of reacting atoms it relaxed 80 poses with the bonds half made, tried to climb from 9 of them to saddles, and drove the bonds from 26 other starts, and found 0 paths. 2 of the lowest paths were then tried in DFT. The record gives one that runs downhill from the gas if there is one, and otherwise the lowest, preferring those without side reactions. Each saddle has a negative curvature in DFT, and was followed down on both sides. A lower path, or another reaction altogether, may exist. Any barrier between the gas and the path's start wasn't searched for in DFT. Beside those counts, a second search from 26 new starts, with another learned potential, offered DFT two further paths. The path that is given came from it. Paths that begin after some other reaction were refused. That was so for 4 of the first search's tries, so another reaction may come first. The lowest product was also sought by a second search, from new starts.", "clusters": "A value “on a cluster” is the slab's in HSE06-D3(BJ), plus the named method's less HSE06-D3(BJ)'s on H18I4Si10, which is cut from each structure around the reacting atoms, with H on its 16 cut bonds. A gas is its own cluster. Those runs are PySCF's, all-electron and scalar-relativistic (X2C), with density fitting and no counterpoise correction. The functionals are in x2c-TZVPPall with added diffuse functions, and the VV10 and rVV10 terms are evaluated on densities that were converged without them. Whatever the cluster leaves out, such as most of a molecule's binding by dispersion, stays the hybrid's. As a test of the cut, the change from r²SCAN+rVV10 to HSE06-D3(BJ) in the reaction energy differs by 0.12 eV between cluster and slab, or 10% of that value. In six steps of deposition, ωB97M-V's values on a cluster lay a mean 0.07 eV (6%) from its values on the whole slab in our DFT code, mostly binding more, and 0.19 eV (25%) for one adsorption.", "zero_point_terms": "They are harmonic, from the vibrations of 12 atoms at and around the reacting bonds, with all the others held. DFT's are from central differences of 0.03 Å, which soften the turning of an X–H, so that a free H₂'s or HF's reads up to about 200i cm⁻¹. "}, "known_errors": ["Where 17 saddles from the same search were set against experiments, mostly for small molecules on silicon and metals, r²SCAN+rVV10's energy from the gas was off by 0.38 eV on average (70% of their mean size), and too low in 16. Against seven measured activation energies of eliminations from silanes, halodisilanes and germanes in the gas, r²SCAN+rVV10 with zero-point terms was off by 0.18 eV on average (8%), and missed our mark on the changes between like reactions (0.28 eV off, or about 100% of their mean size). On those molecules ωB97M-V (7%) and CCSD(T) (5%) met our marks. The highest step of one atom's removal didn't predict the measured activation energies of eight whole etches of Si and SiO₂, and missed our mark. Three of those, all by halogens or their atoms, had a stage for which no path to a stable product was found, and the other five were off by 0.8 eV on average (about 80%). These checks, and any counts of repeated searches, are from calculations in our DFT code, another code. The quickest 26 of 28 steps that were searched afresh in both codes had the same sort of outcome, though in one a search found only a part of the path. Their r²SCAN+rVV10 barriers and other energies differed by a mean 0.018 eV (under 2%), and by at most 0.05 eV but for two reaction energies (0.13 and 0.28 eV), whose searches probably found different products. The other 2 weren't compared.", "In a random 44 steps with a whole barrier, a harder search from another seed moved that by a mean 0.04 eV (3%), and lowered no highest saddle by over 0.05 eV, but in two it found only a barrier 0.3 or 0.5 eV (5 or 48%) higher. Of eight with a partial or stray path, it lowered one by 1.05 eV (75% of those barriers' mean). Of 11 with no barrier, it gave a saddle in one. ", "Energies are electronic ones, extrapolated to no smearing, with no zero-point, thermal or entropy terms and no spin–orbit coupling. They hold for this slab and coverage, and the slab's size wasn't varied for this case.", "A surface that earlier steps prepared may not be in its lowest form. "], "doubts": ["In this step both of the molecule's halves form new bonds. A step in which one atom is taken and the rest escapes as a radical wasn't searched, and may be easier.", "Some of these results are doubtful; see the notes after them."], "reacting_bonds": {"mechanism_searched": "The reacting Si atom gains I, and the Si atom from which it parts gains I.", "site_and_mechanism": "directly", "bonds_to_form": ["Si46–I75", "Si45–I76"], "bonds_to_break": ["I75–I76", "Si46–Si45"]}, "outcome": "Two saddles were found on the path.", "values": [{"quantity": "barrier, for a part of the step, with further reactions", "definition": "The energy of saddle 2 less that of the adsorbed complex. It's the path's largest rise from a minimum to a later saddle. The path itself starts 0.16 eV above the latter, and no barrier between those two was calculated. Each method takes its own largest such value, among the sound states that it calculated, so in ωB97M-V on a cluster it's from the adsorbed complex to saddle 1. It isn't that of the equation as written, since other bonds have changed too (in saddle 2, Si30–Si45 parted or parting).", "eV": {"r²SCAN+rVV10": 2.01, "HSE06-D3(BJ)": 1.98, "rev-vdW-DF2": 1.86, "RPBE": 2.16, "ωB97M-V on a cluster": 2.01}, "agreement": "The slab's 3 methods with dispersion span 0.15 eV, or 7% of r²SCAN+rVV10's value.", "zero_point_term_to_add_eV": {"r²SCAN+rVV10": -0.03}}, {"quantity": "saddle's energy from the gas, for a part of the step, with further reactions", "definition": "The energy of saddle 2 less that of the reactants apart. It's negative where the saddle lies below the gas's level. Each method takes its own largest such value, among the sound states that it calculated, so in ωB97M-V on a cluster it's from the reactants apart to saddle 1. It isn't that of the equation as written, since other bonds have changed too (in saddle 2, Si30–Si45 parted or parting).", "eV": {"r²SCAN+rVV10": 1.45, "HSE06-D3(BJ)": 1.26, "rev-vdW-DF2": 1.22, "RPBE": 2.19, "ωB97M-V on a cluster": 1.49}, "agreement": "The slab's 3 methods with dispersion agree on the sign, and span 0.23 eV, or 16% of r²SCAN+rVV10's value. RPBE, without dispersion, has the same sign as r²SCAN+rVV10.", "zero_point_term_to_add_eV": {"r²SCAN+rVV10": -0.02}}, {"quantity": "reverse barrier, for a part of the step", "definition": "The energy of saddle 1 less that of intermediate 1. It's the largest such rise on the way back from the path's end. Another of the path's saddles or minima, which is less sure or has reacted further, would give 0.38 eV in RPBE.", "eV": {"r²SCAN+rVV10": 0.3, "HSE06-D3(BJ)": 0.23, "rev-vdW-DF2": 0.17, "RPBE": 0.31, "ωB97M-V on a cluster": 0.27}, "agreement": "The slab's 3 methods with dispersion span 0.13 eV, or 43% of r²SCAN+rVV10's value.", "zero_point_term_to_add_eV": {"r²SCAN+rVV10": -0.02}}, {"quantity": "largest rise, with further reactions", "definition": "Each method's own largest rise from one state to a later one, between the reactants and the products, among the states that it calculated. In r²SCAN+rVV10 it's from the adsorbed complex to saddle 2. It isn't that of the equation as written, since other bonds have changed too (in saddle 2, Si30–Si45 parted or parting).", "eV": {"r²SCAN+rVV10": 2.01, "HSE06-D3(BJ)": 1.98, "rev-vdW-DF2": 1.86, "RPBE": 2.19, "ωB97M-V on a cluster": 2.01}, "agreement": "The slab's 3 methods with dispersion span 0.15 eV, or 7% of r²SCAN+rVV10's value.", "zero_point_term_to_add_eV": {"r²SCAN+rVV10": -0.03}}, {"quantity": "adsorption energy", "definition": "The energy of the adsorbed complex less that of the reactants apart. It's negative where the gas binds, before it reacts. Only places near the reacting sites were searched.", "eV": {"r²SCAN+rVV10": -0.56, "HSE06-D3(BJ)": -0.72, "rev-vdW-DF2": -0.64, "RPBE": 0.03, "ωB97M-V on a cluster": -0.52}, "agreement": "The slab's 3 methods with dispersion agree on the sign, and span 0.16 eV, or 29% of r²SCAN+rVV10's value.", "zero_point_term_to_add_eV": {"r²SCAN+rVV10": 0.01}}, {"quantity": "reaction energy, with further reactions", "definition": "The energy of the path's end less that of the reactants apart. It's negative where the step releases energy. The product is the minimum in which this path ends, and may not be the lowest. It isn't that of the equation as written, since other bonds have changed too (in the path's end, Si30–Si45 parted).", "eV": {"r²SCAN+rVV10": 1.23, "HSE06-D3(BJ)": 1.15, "rev-vdW-DF2": 1.01, "RPBE": 1.8, "ωB97M-V on a cluster": 1.18}, "agreement": "The slab's 3 methods with dispersion agree on the sign, and span 0.22 eV, or 18% of r²SCAN+rVV10's value. RPBE, without dispersion, has the same sign as r²SCAN+rVV10.", "zero_point_term_to_add_eV": {"r²SCAN+rVV10": -0.01}}, {"quantity": "reaction energy to the lowest product found", "definition": "The same equation's energy, to the lowest product found, which was built from another halogen's product of this step, and relaxed by DFT. No path to that product was calculated. This case's series take this value. Its route or site: directly. In it Si45 is bonded to Si48, Si54, Si30 and I76; Si46 is bonded to I73, I75, Si43, I72 and I76; I75 is bonded to Si46; I76 is bonded to Si45 and Si46.", "eV": {"r²SCAN+rVV10": 0.18, "HSE06-D3(BJ)": 0.0, "rev-vdW-DF2": 0.08, "RPBE": 1.0}, "agreement": "The slab's 3 methods with dispersion span 0.18 eV, or 100% of r²SCAN+rVV10's value. RPBE, without dispersion, has the same sign as r²SCAN+rVV10."}], "notes": ["Where two minima follow each other on the path, the saddle between them wasn't located. They can differ in conformation or in bonding.", "No rate is given, since the barrier or the vibrations that were calculated don't support one."], "states": {"about": "All of these are r²SCAN+rVV10's, unless a key names another method. An atom's number is its place in the cell, and a bonded neighbour is any atom within about 1.3 times the sum of the covalent radii, which at a saddle can be a mere contact. Energies count from the surface before the step, with any arriving gas far away. An imaginary wavenumber is from DFT's curvature along a direction that the optimiser's model gave, so its size is roughly a lower limit. Stiff vibrations are the harmonic ones above 1300 cm⁻¹, of the atoms around the reacting bonds alone. A slab's gap and edges are those of the whole thin slab at its k-points, surface states and underside included, so they aren't the material's own. Those points omit Γ, so they can overstate even the slab's gap, and serve only to compare states. Where a molecule has no bound empty level, its LUMO is a state of its box. The dipole is the whole cell's, and is positive where its positive end is on top. Bader's charges are left out where their basins were doubtful, and on a slab with covalent bonds between like atoms, where their signs can mislead. Hirshfeld's are on another scale, and are usually several times smaller. ", "in_order": [{"state": "the surface before the step", "is": "a minimum", "lengths_Å": {"Si46–Si45": 2.4}, "stiff_vibrations_per_cm": [2155, 2199], "bonded_neighbours_Å": {"Si45": "Si54 2.34, Si48 2.35, Si46 2.40, Si30 2.42", "Si46": "Si43 2.40, Si45 2.40, I73 2.50, I72 2.55"}, "hirshfeld_charges_e": {"Si45": 0.01, "Si46": 0.12}, "gap_eV": {"r²SCAN+rVV10": 1.47, "HSE06-D3(BJ)": 1.89}, "band_edges_from_the_vacuum_eV": {"r²SCAN+rVV10": {"highest_filled": -5.36, "lowest_empty": -3.89}, "HSE06-D3(BJ)": {"highest_filled": -5.62, "lowest_empty": -3.73}}, "dipole_e_Å": -0.18}, {"state": "the arriving gas", "is": "a molecule of I₂", "lengths_Å": {"I75–I76": 2.67}, "bonded_neighbours_Å": {"I75": "I76 2.67", "I76": "I75 2.67"}, "hirshfeld_charges_e": {"I75": 0.0, "I76": 0.0}, "homo_lumo_gap_eV": {"r²SCAN+rVV10": 2.16, "HSE06-D3(BJ)": 2.98}}, {"state": "the adsorbed complex", "is": "a minimum off the path, the lowest that was found with the gas whole, which may lie at another site", "energy_eV": -0.56, "lengths_Å": {"I75–I76": 2.75, "I75–I72": 3.23, "I75–H71": 3.05}, "stiff_vibrations_per_cm": [2195, 2216], "bonded_neighbours_Å": {"H71": "Si54 1.48", "I72": "Si46 2.64, I75 3.23", "I75": "I76 2.75, I72 3.23", "I76": "I75 2.75"}, "hirshfeld_charges_e": {"H71": -0.09, "I72": 0.04, "I75": 0.01, "I76": -0.07}, "gap_eV": {"r²SCAN+rVV10": 1.46, "HSE06-D3(BJ)": 1.89}, "dipole_e_Å": -0.44, "other_bonds_since_the_reactants": "I72–I75 formed"}, {"state": "the path's start", "is": "a minimum", "energy_eV": -0.4, "lengths_Å": {"Si46–I75": 4.54, "Si45–I76": 6.57, "I75–I76": 2.72, "Si46–Si45": 2.41}, "other_bonds_since_the_reactants": "I73–I75 formed"}, {"state": "saddle 1", "is": "a saddle", "energy_eV": 1.07, "lengths_Å": {"Si46–I75": 2.73, "Si45–I76": 5.84, "I75–I76": 2.9, "Si46–Si45": 3.11}, "angles_deg": {"I76–I75–Si46": 161, "Si45–Si46–I75": 70, "I75–I76–Si45": 22, "Si46–Si45–I76": 69}, "stiff_vibrations_per_cm": [2186, 2205], "bonded_neighbours_Å": {"Si45": "Si54 2.33, Si48 2.34, Si30 2.43", "Si46": "Si43 2.47, I72 2.52, I73 2.53, I75 2.73", "I75": "Si46 2.73, I76 2.90", "I76": "I75 2.90"}, "hirshfeld_charges_e": {"Si45": 0.07, "Si46": 0.11, "I75": 0.09, "I76": -0.14}, "gap_eV": {"r²SCAN+rVV10": 0.59, "HSE06-D3(BJ)": 0.94}, "dipole_e_Å": -0.6}, {"state": "intermediate 1", "is": "a minimum", "energy_eV": 0.77, "lengths_Å": {"Si46–I75": 2.54, "Si45–I76": 5.77, "I75–I76": 3.05, "Si46–Si45": 3.86}, "stiff_vibrations_per_cm": [2138, 2169], "bonded_neighbours_Å": {"Si45": "Si54 2.33, Si48 2.33, Si30 2.40, I75 2.77", "Si46": "I73 2.45, I72 2.47, I75 2.54, Si43 2.48", "I75": "Si46 2.54, Si45 2.77, I76 3.05", "I76": "I75 3.05"}, "hirshfeld_charges_e": {"Si45": 0.0, "Si46": 0.16, "I75": 0.21, "I76": -0.29}, "gap_eV": {"r²SCAN+rVV10": 1.17, "HSE06-D3(BJ)": 1.52}, "dipole_e_Å": -0.66, "other_bonds_since_the_reactants": "Si45–I75 formed"}, {"state": "intermediate 2", "is": "a minimum", "energy_eV": 1.08, "lengths_Å": {"Si46–I75": 2.49, "Si45–I76": 4.04, "I75–I76": 3.77, "Si46–Si45": 4.05}, "other_bonds_since_the_reactants": "Si45–I75 formed"}, {"state": "saddle 2", "is": "a saddle", "energy_eV": 1.45, "lengths_Å": {"Si46–I75": 2.53, "Si45–I76": 2.9, "I75–I76": 3.67, "Si46–Si45": 3.87}, "angles_deg": {"I76–I75–Si46": 109, "Si45–Si46–I75": 43, "I75–I76–Si45": 46, "Si46–Si45–I76": 96}, "stiff_vibrations_per_cm": [2163, 2206], "bonded_neighbours_Å": {"Si45": "Si48 2.30, Si54 2.33, I75 2.67, I76 2.90", "Si46": "I72 2.47, I73 2.48, I75 2.53, Si43 2.49", "I75": "Si46 2.53, Si45 2.67", "I76": "Si45 2.90"}, "hirshfeld_charges_e": {"Si45": 0.1, "Si46": 0.17, "I75": 0.19, "I76": -0.18}, "gap_eV": {"r²SCAN+rVV10": 1.07, "HSE06-D3(BJ)": 1.5}, "dipole_e_Å": -0.11, "other_bonds_since_the_reactants": "Si30–Si45 parted"}, {"state": "the path's end", "is": "a minimum", "energy_eV": 1.23, "lengths_Å": {"Si46–I75": 2.58, "Si45–I76": 2.51, "I75–I76": 3.81, "Si46–Si45": 3.89}, "stiff_vibrations_per_cm": [2097, 2138], "bonded_neighbours_Å": {"Si45": "Si48 2.33, Si54 2.37, I76 2.51, I75 2.63", "Si46": "I72 2.49, I73 2.49, I75 2.58, Si43 2.51", "I75": "Si46 2.58, Si45 2.63", "I76": "Si45 2.51"}, "hirshfeld_charges_e": {"Si45": 0.12, "Si46": 0.17, "I75": 0.18, "I76": -0.04}, "gap_eV": {"r²SCAN+rVV10": 0.89, "HSE06-D3(BJ)": 1.29}, "dipole_e_Å": 0.22, "other_bonds_since_the_reactants": "Si45–I75 formed, and Si30–Si45 parted"}]}, "structures": {"about": "Positions in Å of the reacting groups and the atoms that hold them, with the vacuum along +z. The minima and saddles are r²SCAN+rVV10's. The slab is periodic in its plane, so two bonded atoms may be printed a cell apart.", "the path's start": "Si30 3.84 2.26 11.53; Si43 1.82 5.50 13.94; Si45 3.79 2.16 13.96; Si46 3.21 4.08 15.28; Si48 5.75 1.04 14.57; Si54 1.84 0.97 14.50; I72 1.84 3.22 17.23; I73 4.76 5.29 16.90; I75 6.26 2.70 18.35; I76 7.54 0.40 19.05", "saddle 1": "Si30 3.85 2.27 11.55; Si43 1.80 5.50 14.01; Si45 3.85 2.07 13.97; Si46 3.06 4.42 15.84; Si48 5.81 0.92 14.51; Si54 1.84 1.07 14.58; I72 1.50 3.36 17.50; I73 3.71 6.45 17.20; I75 5.26 3.14 16.81; I76 7.51 2.47 18.50", "saddle 2": "Si30 3.87 2.21 11.76; Si43 1.76 5.55 14.06; Si45 3.88 1.64 14.77; Si46 2.68 4.98 16.31; Si48 6.03 0.85 14.62; Si54 1.62 1.05 14.74; I72 1.26 3.68 17.85; I73 3.51 6.82 17.75; I75 4.75 3.55 16.42; I76 3.79 0.10 17.23", "the path's end": "Si30 3.86 2.20 11.75; Si43 1.78 5.55 14.04; Si45 3.89 1.37 15.56; Si46 2.68 4.99 16.31; Si48 5.99 0.85 14.69; Si54 1.67 1.04 14.80; I72 1.26 3.67 17.86; I73 3.47 6.86 17.76; I75 4.82 3.58 16.65; I76 3.79 0.07 17.70"}, "notes_on_the_results": {"doubts": ["I75–I76 parted between intermediate 1 and intermediate 2, where no saddle was located, so the saddles given are those of other parts of the step.", "By the path's end, Si30–Si45 parted too. The equation doesn't show that, and the energies include it.", "In the path's end I75 bridges Si45 and Si46, which the equation doesn't show."]}, "run_times": ["search for the lowest product with the learned potential PET-MAD and D3(BJ), 2 runs (74 to 76 atoms): 126 to 127 s each on 16 vCPUs (AMD EPYC, Intel Xeon).", "relaxations with the learned potential PET-MAD and D3(BJ) (74 atoms): 148 s on 8 vCPUs (AMD EPYC).", "search for the step's paths with the learned potential PET-MAD and D3(BJ) (76 atoms): 4,653 s on 16 vCPUs (AMD EPYC).", "starts for a second search with the learned potential PET-MAD and D3(BJ) (76 atoms): 144 s on 8 vCPUs (Intel Xeon).", "searches for saddles and their ends with a learned potential, and not DFT (76 atoms): 192 s on one shared H100.", "single points on a second search's paths with the learned potential PET-MAD and D3(BJ) (76 atoms): 50 s on 4 vCPUs (Intel Xeon).", "first guesses at the step's saddles with the learned potential PET-MAD and D3(BJ) (76 atoms): 133 s on 16 vCPUs (Intel Xeon).", "relaxations with a learned potential, and not DFT (76 atoms): 28 s on one shared H100.", "single points of a molecule or a capped cluster in HSE06-D3(BJ), ωB97M-V, r²SCAN+rVV10, in a triple-zeta basis, in PySCF (30 atoms): 492 s on 16 vCPUs (AMD EPYC).", "single points of a molecule or a capped cluster in HSE06-D3(BJ), ωB97M-V, r²SCAN+rVV10, in a triple-zeta basis, in PySCF (2 atoms): 21 s on 8 vCPUs (AMD EPYC).", "single points of a molecule or a capped cluster in HSE06-D3(BJ), ωB97M-V, r²SCAN+rVV10, in a triple-zeta basis, in PySCF, 5 runs (32 atoms): 545 to 758 s each on 32 vCPUs (AMD EPYC)."]}